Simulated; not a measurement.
{"formula": "MgCo2Al", "space_group": "P4/mmm", "property": "plasma frequency and Fermi velocity", "method": {"name": "r²SCAN", "program": "The DFT code and BoltzTraP2 26.3.1", "known_error": "In our tests on 28 metals, its plasma frequencies missed the measured ones by 13% in the median and were mostly too high, most of all in the magnets Fe and FeSn, at 1.7 and 2.6 times the measured."}, "notes": ["BoltzTraP2 interpolated the bands from 450 irreducible k-points. The sums over the Fermi surface are at 300 K, without spin–orbit coupling. The plasma frequency is Drude's, unscreened. All electrons are taken to have one mean free path λ, which isn't calculated. Correlations that make electrons heavier are left out.", "These are the figures of the magnetic order that is given, and can change much with that order.", "The remaining notes are on the crystal's structure and ground state.", "r²SCAN puts the magnetic metals Cr, Fe and Co too low in energy beside many of their compounds, so one that has been made can seem unstable, most of all where that element is among its competing phases.", "r²SCAN can give a metal moments that are too large, or that the real one lacks, and can choose the wrong order."], "values": {"plasma_frequency_eV": 3.73, "rms_fermi_velocity_1e5_m_per_s": 3.93, "resistivity_times_mean_free_path_1e-16_ohm_m2": 15.4, "lowest_plasma_frequency_eV": 3.47, "highest_plasma_frequency_eV": 3.85, "resistivity_times_mean_free_path_along_best_axis_1e-16_ohm_m2": 14.0, "resistivity_times_mean_free_path_along_worst_axis_1e-16_ohm_m2": 19.5}, "structure": {"cell": {"a": 2.901, "c": 6.17}, "sites": [["Mg", "1a", 0, 0, 0], ["Co", "2h", 0.5, 0.5, 0.2737], ["Al", "1b", 0, 0, 0.5]], "relaxed_in": "r²SCAN", "starting_structure": "a guess, made by putting other elements into a known structure and scaling its cell"}, "ground_state": {"method": "r²SCAN", "program": "dft", "energy_above_hull_meV_per_atom": 168, "magnetic_order": "antiferromagnetic"}, "notes_on_the_results": {"notes": ["The plasma frequency is 3.85 eV in the ab plane and 3.47 along c, with a root mean square of 3.73. On their own k-mesh, these sums have 0.45 states per eV and atom at the Fermi level.", "The resistivity times λ is 14.0 × 10⁻¹⁶ Ω m² in the ab plane and 19.5 along c, with a harmonic mean of 15.4."]}, "run_times": {"this_property": ["r²SCAN single point with band energies, 5 runs (8 atoms, 810 k-points, spin-polarised): from 8 s (bands at 75 k-points) to 14 s (bands at 450 k-points) on 16 vCPUs (AMD EPYC), summing to 59 s.", "BoltzTraP2, band interpolation and Boltzmann transport, 3 runs (8 atoms, 12 bands): from 8 s (75 irreducible k-points) to 14 s (450 irreducible k-points) on 4 vCPUs (AMD EPYC), summing to 31 s.", "Together these used 18 vCPU-minutes."]}}